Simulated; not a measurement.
{"formula": "Ca8Cu2In", "space_group": "C2/m", "property": "electric field gradients and quadrupole couplings", "method": {"name": "r²SCAN", "program": "dft", "known_error": "In our tests on 74 crystals, 83 quadrupole couplings of various elements lay typically 10% from the measured ones, and within 25% four times in five, though small ones can be far off."}, "notes": ["The gradients are for atoms at rest. Vzz is the tensor's principal value of largest size. A coupling is the size of eQVzz/h, for the isotope's tabulated quadrupole moment Q (Stone, IAEA, INDC(NDS)-0833, 2021). A site's number counts its element's sites in the structure's order.", "Spin–orbit coupling is left out, which can move the gradients at and beside In. In our tests it moved some heavy elements' by next to nothing, and Bi's in Bi₂Se₃ by over half."], "caution": "Some of these results are doubtful; see the notes after them.", "structure": {"cell": {"a": 9.323, "b": 13.698, "c": 5.672, "beta": 104.23}, "sites": [["Ca", "4g", 0, 0.2428, 0], ["Ca", "4i", 0.3748, 0, 0.1918], ["Ca", "8j", 0.1939, 0.1301, 0.5843], ["Cu", "4h", 0, 0.3169, 0.5], ["In", "2a", 0, 0, 0]], "relaxed_in": "r²SCAN", "starting_structure": "a calculated one from the Alexandria database"}, "values": {"sites": {"Ca1": {"Vzz_1e21_V_per_m2": 2.6, "asymmetry": 0.02, "isotope": "43Ca", "quadrupole_coupling_size_MHz": 2.57, "highest_NQR_line_MHz": 0.55}, "Ca2": {"Vzz_1e21_V_per_m2": 2.22, "asymmetry": 0.83, "isotope": "43Ca", "quadrupole_coupling_size_MHz": 2.19, "highest_NQR_line_MHz": 0.434}, "Ca3": {"Vzz_1e21_V_per_m2": 1.43, "asymmetry": 0.89, "isotope": "43Ca", "quadrupole_coupling_size_MHz": 1.41, "highest_NQR_line_MHz": 0.277}, "Cu": {"Vzz_1e21_V_per_m2": -0.97, "asymmetry": 0.19, "Vzz_axis": "at 88° to its shortest bond (to Ca)", "isotope": "63Cu", "quadrupole_coupling_size_MHz": 5.18, "highest_NQR_line_MHz": 2.61}, "In": {"Vzz_1e21_V_per_m2": -0.36, "asymmetry": 0.83, "isotope": "115In", "quadrupole_coupling_size_MHz": 6.79, "highest_NQR_line_MHz": 1.07}}}, "ground_state": {"method": "r²SCAN", "program": "dft", "energy_above_hull_meV_per_atom": 83, "magnetic_order": "none"}, "notes_on_the_results": {"notes": ["By Löwdin's projections, Cu's d orbitals hold 9.77 electrons, and dxy + dx²−y² − (dxz + dyz)/2 − dz² is 0.00, with z along the axis of Vzz. These counts move charge from anions to cations, so they compare only between sites with like neighbours, and to about 0.03 electron. A positive imbalance makes Vzz more positive, but uneven p orbitals, which aren't counted, often outweigh it.", "At Ca1, Ca2, Ca3 and In, a coarser mesh of k-points may change the gradient by up to a quarter, or by 0.04 × 10²¹ V/m² where it is small.", "Where the asymmetry is near 1, Vzz's sign and axis say little."]}, "run_times": {"this_property": ["r²SCAN single point with electric field gradients, 2 runs (11 atoms): 16 s (288 k-points) and 26 s (588 k-points) on 16 vCPUs (AMD EPYC).", "r²SCAN single point (11 atoms, 288 k-points): 20 s on 16 vCPUs (AMD EPYC).", "Together these used 17 vCPU-minutes."]}}